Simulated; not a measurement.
{"formula": "La2Bi7O14", "space_group": "P1", "property": "Bader charges", "method": {"name": "r²SCAN, with Bader's analysis of the density", "program": "our DFT code", "known_error": "In our tests on over 100 crystals, our DFT code's and VASP's mean charges of an element differed by 0.01 e in the median, and by about 0.3 e at most, in perchlorates, where our DFT code's match a calculation with all the electrons."}, "notes": ["Sites are numbered by element in the order of the structure's list, and are given only where an element's atoms differ by 0.05 e or more.", "A Bader charge is not an oxidation state: in a salt it's usually smaller, and in an alloy it also counts how the atoms share the space.", "Our own script averages the atoms' charges, and gives any maximum of the density on a bond between two like atoms of a non-metal or metalloid to those atoms.", "The values leave out spin–orbit coupling.", "The remaining notes are on the crystal's structure and ground state.", "r²SCAN can choose the wrong magnetic order, or give one to a crystal that really has none."], "caution": "The crystal's structure or ground state is in some doubt; see the notes after the results.", "structure": {"cell": {"a": 6.978, "b": 7.116, "c": 10.095, "alpha": 71.86, "beta": 73.38, "gamma": 61.55}, "sites": [["La", "1a", 0, 0, 0], ["La", "1a", 0.318, 0.3421, 0.0219], ["Bi", "1a", 0.1508, 0.7913, 0.6849], ["Bi", "1a", 0.3049, 0.524, 0.34], ["Bi", "1a", 0.4377, 0.0821, 0.7004], ["Bi", "1a", 0.5924, 0.8706, 0.3534], ["Bi", "1a", 0.6344, 0.7026, 0.0411], ["Bi", "1a", 0.7266, 0.3727, 0.6942], ["Bi", "1a", 0.935, 0.2373, 0.3373], ["O", "1a", 0.0113, 0.2114, 0.129], ["O", "1a", 0.0763, 0.6931, 0.91], ["O", "1a", 0.0915, 0.108, 0.7369], ["O", "1a", 0.1048, 0.4377, 0.2566], ["O", "1a", 0.2622, 0.9409, 0.3944], ["O", "1a", 0.3329, 0.6561, 0.1171], ["O", "1a", 0.3818, 0.4073, 0.7261], ["O", "1a", 0.3825, 0.0127, 0.9224], ["O", "1a", 0.5418, 0.197, 0.3612], ["O", "1a", 0.4936, 0.7638, 0.6761], ["O", "1a", 0.6279, 0.9651, 0.1244], ["O", "1a", 0.627, 0.5673, 0.2757], ["O", "1a", 0.6834, 0.3326, 0.9098], ["O", "1a", 0.7661, 0.0383, 0.6947]], "relaxed_in": "r²SCAN", "starting_structure": "a calculated one from the Alexandria database"}, "values": {"mean_charges_e": {"La": 2.21, "Bi": 1.88, "O": -1.26}, "charges_of_unlike_sites_e": {"Bi1": 1.91, "Bi2": 1.8, "Bi3": 2.1, "Bi4": 1.8, "Bi5": 1.9, "Bi6": 1.83, "Bi7": 1.85, "O1": -1.29, "O2": -1.31, "O3": -1.24, "O4": -1.28, "O5": -1.25, "O6": -1.25, "O7": -1.23, "O8": -1.27, "O9": -1.25, "O10": -1.21, "O11": -1.28, "O12": -1.26, "O13": -1.28, "O14": -1.2}, "mean_basin_volumes_Å3": {"La": 19.2, "Bi": 22.4, "O": 15.4}}, "ground_state": {"method": "r²SCAN", "program": "our DFT code", "energy_above_hull_meV_per_atom": 66, "magnetic_order": "antiferromagnetic"}, "notes_on_the_results": {"notes": ["The remaining notes are on the crystal's structure and ground state.", "The crystal's relaxation moved far from the starting structure.", "Learned potentials relaxed some other structures of this formula and put them higher, and DFT didn't calculate them, so one may still be lower.", "The ground state's band edges weren't searched for again with spin–orbit coupling, so its gap with that may be too wide.", "In r²SCAN, a gap as narrow as this crystal's is often half the real one, or less."]}, "run_times": {"this_property": ["Our DFT code, r²SCAN single point with Bader charges (46 atoms, 54 k-points, spin-polarised): 6.2 min on 16 vCPUs (AMD EPYC)."]}}